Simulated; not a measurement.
{"formula": "Bi4GeTe7", "space_group": "P-3m1", "property": "relaxed structure and ground state", "method": {"name": "r²SCAN0", "program": "dft", "in_general": "The crystal is relaxed with density functional theory in a plane-wave PAW code, using r²SCAN0, a hybrid of r²SCAN with a quarter of exact exchange, with spin. DFT starts from a learned potential's guess (PET-MAD or PET-OMat) where that lies near the starting structure, and from the starting structure too where the guess goes far. A few collinear magnetic orders are tried wherever a moment survives, and the relaxation keeps the starting symmetry unless such an order lowers it. All this is at 0 K, for perfectly ordered crystals, without zero-point energy, spin–orbit coupling, a Hubbard U or long-range dispersion forces. Here r²SCAN relaxes each crystal first and searches its magnetic orders. r²SCAN0 then relaxes it again on a coarser k-mesh, and its energy is corrected to the usual mesh by the change that r²SCAN shows between the two. In HSE06, where we tested it, that leaves an error of about 2 meV per atom in an insulator, and up to 20 in a metal. Where both functionals give a crystal no moments and a gap of over 0.15 eV, and r²SCAN shows that the coarser mesh displaces its structure, that is corrected in the same way.", "caveats": ["Here k is in the reciprocal axes of the conventional cell. r²SCAN0 is meant for wide gaps. In our tests, those that it put under 5 eV were 0.8 eV too wide on average.", "Spin–orbit coupling, which is left out, may narrow this gap. In our tests on 266 insulators with bismuth, pooled over methods from PBE and r²SCAN to hybrids and G₀W₀, it took 0.45 eV off the gap in the median, and up to 1.7.", "The real crystal has Ge and Bi partly mixed. This is an ordered model of it."]}, "values": {"volume_Å3_per_atom": 34.41, "density_g_per_cm3": 7.25, "formation_energy_eV_per_atom": -0.207, "band_gap_eV": 1.88, "least_direct_gap_eV": 1.89, "magnetic_order": "none"}, "structure": {"cell": {"a": 4.354, "c": 25.148}, "sites": [["Bi", "2d", "1/3", "2/3", 0.1487], ["Bi", "2d", "1/3", "2/3", 0.418], ["Ge", "1a", 0, 0, 0], ["Te", "1b", 0, 0, 0.5], ["Te", "2c", 0, 0, 0.2162], ["Te", "2d", "1/3", "2/3", 0.6496], ["Te", "2d", "1/3", "2/3", 0.9344]], "relaxed_in": "r²SCAN0", "starting_structure": "a calculated one from the Materials Project", "before_relaxation": {"space_group": "P-3m1", "cell": {"a": 4.383, "c": 24.914}, "sites": [["Bi", "2d", "1/3", "2/3", 0.1505], ["Bi", "2d", "1/3", "2/3", 0.4173], ["Ge", "1a", 0, 0, 0], ["Te", "1b", 0, 0, 0.5], ["Te", "2c", 0, 0, 0.2199], ["Te", "2d", "1/3", "2/3", 0.652], ["Te", "2d", "1/3", "2/3", 0.9335]]}}, "notes_on_the_results": {"notes": ["Relaxed Bi₄GeTe₇: space group P-3m1, 12 atoms in the primitive cell, 34.41 Å³ per atom, 7.25 g/cm³", "Neighbours: Bi1 and Bi2 have 6 Te at 3.03 to 3.27 Å [BiTe₆ octahedron, angles 84 to 92°]. Ge has 6 Te at 3.01 Å [GeTe₆ octahedron]. Te1 has 6 Bi at 3.25 Å. Te2 and Te3 have 3 Bi at 3.03 Å. Te4 has 3 Ge at 3.01 Å and 3 Bi at 3.27 Å.", "The strongest bonds, judged by their lengths, form layers, and the shortest contact between those is Te–Te at 4.21 Å.", "Formation energy: −0.207 eV per atom, from rhombohedral Bi (space group R-3m), Ge (space group Fd-3m) and trigonal Te (space group P3_121).", "Magnetism: no moments.", "r²SCAN had relaxed the crystal to 34.77 Å³ per atom.", "Band gap (r²SCAN0): 1.88 eV, indirect, from a point near k = (0.22, 0, 0) to A. The least direct gap is 1.89 eV, at A. Spin–orbit coupling, which is left out, may narrow this gap. In our tests on 266 insulators with bismuth, pooled over methods from PBE and r²SCAN to hybrids and G₀W₀, it took 0.45 eV off the gap in the median, and up to 1.7. On this structure r²SCAN's gap is 1.03 eV, and its least direct gap is 1.05 eV. Here k is in the reciprocal axes of the conventional cell. r²SCAN0 is meant for wide gaps. In our tests, those that it put under 5 eV were 0.8 eV too wide on average."]}, "run_times": {"this_calculation": ["r²SCAN single point, 5 runs (12 atoms): from 6 s (25 k-points) to 20 s (200 k-points) on 4 vCPUs (AMD EPYC), summing to 57 s.", "r²SCAN relaxation, 2 runs (12 atoms): 12 s (25 k-points, 5 steps) and 13 s (27 k-points, 7 steps) on 4 vCPUs (AMD EPYC).", "r²SCAN relaxation, 2 runs (12 atoms): 14 s (144 k-points, 5 steps) and 19 s (200 k-points, 7 steps) on 16 vCPUs.", "r²SCAN0 relaxation (12 atoms, 25 k-points, 7 steps): 3.8 min on 16 vCPUs (AMD EPYC).", "r²SCAN0 single point (12 atoms, 25 k-points): 21 s on 16 vCPUs (AMD EPYC).", "r²SCAN single point with band energies, 3 runs (12 atoms, 27 k-points): from 12 s (bands at 15 k-points) to 19 s (bands at 32 k-points) on 4 vCPUs (AMD EPYC), summing to 44 s.", "r²SCAN0 single point with band energies (12 atoms, 36 k-points, bands at 5 k-points): 48 s on 16 vCPUs (AMD EPYC).", "Together these used 97 vCPU-minutes."]}}